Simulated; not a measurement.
{"formula": "Rb2MnPo2S6", "space_group": "P6_3/mcm", "property": "magnetic ground state among collinear orders", "method": {"name": "r²SCAN+rVV10", "program": "dft", "known_error": "On insulators without a U in our tests, it told rightly whether a magnet has a net moment or is an antiferromagnet in 124 of 135, missed measured ordered moments by 0.4 μB on average, and gave an order to 9 of 22 that really have none."}, "notes": ["The moments are spins alone, and a site's is that within a sphere whose radius is about 0.4 of its atom's shortest bond.", "The values with spin–orbit coupling rest on a further run, with no atom moved and the spins started along c. All the others leave it out.", "Nearly all the compounds of Po from which the hull is built are copies of like elements' compounds, so a missing competing phase is likelier than usual.", "The ground state's two gaps alone don't show whether spin–orbit coupling has inverted the bands.", "Without spin–orbit coupling, the gap in r²SCAN+rVV10 of a compound of Pb, Bi or Po can be far wider than the real one, as it is in PbTe and Bi₂Te₃.", "With spin–orbit coupling a gap in r²SCAN+rVV10 is usually too narrow, unless the bands are inverted, so it needn't be nearer the real one than the gap without."], "caution": "Some of these results are doubtful; see the notes after them.", "values": {"magnetic_order": "ferromagnetic", "kind_of_order_is_decided_in_this_method": false, "net_moment_μB_per_formula_unit": 5.0, "magnetisation_T": 0.19, "site_moments_μB": {"Mn": 4.4}, "with_spin_orbit": {"sizes_of_spin_moments_μB": {"Mn": 4.39}, "net_spin_moment_μB_per_formula_unit": 4.98}, "without_it_on_the_same_k_points": {"sizes_of_spin_moments_μB": {"Mn": 4.4}, "net_spin_moment_μB_per_formula_unit": 5.0}, "list_of_orders": [{"order": "spins opposed in 2/3 of the Mn–Mn pairs at 6.73 Å and half at 7.91 Å", "energy_meV_per_magnetic_atom": -0.6}, {"order": "spins opposed in 2/3 of the Mn–Mn pairs at 6.73 Å and none at 7.91 Å", "energy_meV_per_magnetic_atom": -0.6}, {"order": "spins opposed in 2/3 of the Mn–Mn pairs at 6.73 Å and all at 7.91 Å", "energy_meV_per_magnetic_atom": -0.6}, {"order": "spins opposed in none of the Mn–Mn pairs at 6.73 Å and all at 7.91 Å", "energy_meV_per_magnetic_atom": -0.1}, {"order": "parallel spins", "energy_meV_per_magnetic_atom": 0}]}, "structure": {"cell": {"a": 6.727, "c": 15.829}, "sites": [["Rb", "4c", "1/3", "2/3", 0.25], ["Mn", "2b", 0, 0, 0], ["Po", "4d", "1/3", "2/3", 0], ["S", "12k", 0.3194, 0, 0.095]], "relaxed_in": "r²SCAN+rVV10", "starting_structure": "a guess, made by putting other elements into another crystal's structure, with its cell estimated from like compounds, by learned potentials and a fit to DFT's volumes"}, "ground_state": {"method": "r²SCAN+rVV10", "program": "dft", "energy_above_hull_meV_per_atom": 1}, "notes_on_the_results": {"notes": ["By their coarse meshes of k-points, the list's energies can be several meV off.", "The lowest orders that were compared lie within 1 meV per magnetic atom of each other, so in this method the crystal would order only below about 10 K, if at all, unless other pairs of spins couple more strongly.", "The crystal's relaxation began in space group P-3c1 with 22 atoms in the primitive cell, and ended within 0.03 Å of the higher symmetry of space group P6_3/mcm.", "The magnetic order is undecided, since the lowest states are too close to rank with confidence. One of them has opposed spins and no net moment, and the values are for another.", "No state is clearly lower than this one, of those found from six collinear starts. The list's distances and energies, per Mn, are from rougher runs with fewer k-points, on the structure relaxed from parallel spins. With the two compared states relaxed and with the full k-points, the best other state (spins opposed in 2/3 of the pairs at 6.73 Å and none at 7.91 Å) lies 0.5 meV per Mn lower. That is so slight that parallel spins are shown by convention. The gap depends on the order: in r²SCAN+rVV10 and on the same k-points, another state, with opposed spins and no net moment, has a gap that is 0.08 eV wider. The list leaves out further states, from 0.0 up."]}}